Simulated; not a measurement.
{"formula": "Sn5GeSe6", "space_group": "C2/m", "property": "Mössbauer parameters", "of": {"nucleus": "119Sn"}, "method": {"name": "r²SCAN+rVV10", "program": "dft", "known_error": "These runs use's own PAW data, which differ from the ground state's."}, "notes": ["The parameters are for atoms at rest. Velocities are for the γ ray of 23.87 keV. The splitting has the sign of eQVzz, for the excited level's tabulated quadrupole moment Q of −132 mb (Stone, IAEA, INDC(NDS)-0833, 2021). A site's number counts its element's sites in the structure's order.", "The isomer shift is against CaSnO₃ or SnO₂, from the density at the nucleus by a straight line that is fitted to the measured shifts of 27 sites. How well it ranks similar crystals hasn't been tested.", "Spin–orbit coupling is left out, which can move the gradients at and beside Sn. In our tests it moved some heavy elements' by next to nothing, and Bi's in Bi₂Se₃ by over half.", "The remaining notes are on the crystal's structure and ground state.", "The ground state's two gaps alone don't show whether spin–orbit coupling has inverted the bands."], "caution": "The crystal's structure or ground state is in some doubt; see the notes after the results.", "values": {"sites": {"Sn1": {"isomer_shift_mm_per_s": 3.67, "quadrupole_splitting_mm_per_s": -0.22, "Vzz_1e21_V_per_m2": 2.67, "asymmetry": 0.27, "Vzz_axis": "towards a neighbouring Se"}, "Sn2": {"isomer_shift_mm_per_s": 3.67, "quadrupole_splitting_mm_per_s": 0.1, "Vzz_1e21_V_per_m2": -1.11, "asymmetry": 0.68, "Vzz_axis": "towards a neighbouring Se"}, "Sn3": {"isomer_shift_mm_per_s": 3.68, "quadrupole_splitting_mm_per_s": 0.04, "Vzz_1e21_V_per_m2": -0.52, "asymmetry": 0.48, "Vzz_axis": "towards a neighbouring Se"}}, "mean_isomer_shift_mm_per_s": 3.67}, "structure": {"cell": {"a": 7.27, "b": 12.55, "c": 7.255, "beta": 109.38}, "sites": [["Sn", "2a", 0, 0, 0], ["Sn", "4g", 0, 0.3339, 0], ["Sn", "4h", 0, 0.1683, 0.5], ["Ge", "2d", 0, 0.5, 0.5], ["Se", "4i", 0.2599, 0, 0.7486], ["Se", "8j", 0.2416, 0.3389, 0.7418]], "relaxed_in": "r²SCAN+rVV10", "starting_structure": "a calculated one from the Alexandria database"}, "ground_state": {"method": "r²SCAN+rVV10", "program": "dft", "energy_above_hull_meV_per_atom": 56, "magnetic_order": "none"}, "notes_on_the_results": {"notes": ["By Löwdin's projections in the DFT code, Sn1's valence shell holds 1.88 s and 1.76 p electrons, of which the p orbital along the axis of Vzz holds 0.57 electrons, and the two across it 0.59 each on average; Sn2's valence shell holds 1.88 s and 1.76 p electrons, of which the p orbital along the axis of Vzz holds 0.59 electrons, and the two across it 0.58 each on average; Sn3's valence shell holds 1.87 s and 1.76 p electrons, of which the p orbital along the axis of Vzz holds 0.59 electrons, and the two across it 0.59 each on average. These counts move charge from anions to cations, so they compare only between sites with like neighbours, and to about 0.03 electron. In our tests an imbalance of under 0.2 electron followed the gradient poorly. In a few test crystals an s electron was worth about +3.6 mm/s of shift, and a p electron −0.4.", "The remaining notes are on the crystal's structure and ground state.", "The ground state's bands, in r²SCAN+rVV10, touch or overlap only slightly, and that functional can close a real gap."]}, "run_times": {"this_property": ["r²SCAN+rVV10 single point with electric field gradients (12 atoms, 600 k-points): 25 s on 16 vCPUs (Intel Xeon).", "r²SCAN+rVV10 single point with electric field gradients on a coarser k-mesh as a check (12 atoms, 288 k-points): 48 s on 4 vCPUs (Intel Xeon).", "r²SCAN+rVV10 single point (12 atoms, 5×5×5 k-mesh): 16 s on 16 vCPUs (AMD EPYC).", "Together these used 14 vCPU-minutes."]}}